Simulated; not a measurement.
{"formula": "Ag3In2Sn", "space_group": "Cmcm", "property": "relaxed structure and formation energy", "method": {"name": "r²SCAN", "program": "dft", "known_error": "On alloys and other crystals with few anions or none in our tests, it missed measured formation enthalpies by 0.05 eV per atom and volumes by 1.5% on average. Its competing phases and elements may have used any of our builds. Put on one zero, their energies agreed within 0.13 meV per atom in nine of ten, but about one magnetic run in fifty ended in another state."}, "notes": ["A learned potential took the relaxation's first steps, and DFT finished it. No distortion of lower symmetry was looked for, except any that an order of spins or orbitals brings, so the crystal may be unstable against one.", "The values with spin–orbit coupling rest on a further run, with no atom moved. All the others leave it out.", "The hull is built from a list of measured and predicted phases of these elements, in the same method. Most of those were relaxed by a learned potential and then loosely by DFT, which in a few left the potential's cell as it was.", "In our tests the cohesive energies of 22 transition metals missed by 0.4 eV per atom on average, and a compound carries its elements' errors in proportion.", "The states at the Fermi level are averaged over about 0.1 eV.", "A label such as Ag1 counts that element's sites, in the structure's order.", "The formation energy is relative to fcc Ag, tetragonal In and grey Sn.", "Our list of phases has no other structure of this formula, so none was compared.", "r²SCAN puts grey tin, the reference for Sn, about 0.1 eV per atom too far below white tin, the metal (against the real difference in Mehl et al., arXiv:2010.07168). So a metal's formation energy can be about 0.1 eV too high for each Sn atom, as our fit to measured intermetallics also finds, with a wide scatter. That changes its energy above the hull only where elemental Sn is a competing phase."], "values": {"formation_energy_eV_per_atom": 0.02, "energy_above_hull_meV_per_atom": 69, "cohesive_energy_eV_per_atom": 2.76, "band_gap_eV": 0.0, "states_at_fermi_level_per_eV_per_atom": 0.37, "unenhanced_sommerfeld_coefficient_mJ_per_K2_per_mol_of_atoms": 0.88, "density_g_per_cm3": 8.47, "volume_Å3_per_atom": 21.94, "magnetic_order": "none", "formation_energy_with_spin_orbit_eV_per_atom": 0.02, "band_gap_with_spin_orbit_eV": 0.0, "states_at_fermi_level_with_spin_orbit_per_eV_per_atom": 0.37, "dimensions_of_bonding": 3, "is_polar": false, "nearest_neighbours_Å": {"Ag–Ag": 2.82, "Ag–In": 2.86, "Ag–Sn": 2.89}, "neighbours": {"Ag1": "4 Ag (2 at 2.82 and 2 at 3.56 Å), 2 Sn at 2.89 Å and 4 In at 2.92 Å", "Ag2": "4 Ag (2 at 2.82, 1 at 3.56 and 1 at 3.66 Å), 4 In (2 at 2.86 and 2 at 2.92 Å) and 2 Sn at 2.93 Å", "In": "6 Ag (2 at 2.86 and 4 at 2.92 Å), 3 Sn (2 at 3.41 and 1 at 3.61 Å) and 3 In (2 at 3.42 and 1 at 3.58 Å)", "Sn": "6 Ag (2 at 2.89 and 4 at 2.93 Å) and 6 In (4 at 3.41 and 2 at 3.61 Å)"}, "lowest_mixture_of_other_formulas": [{"formula": "Ag3In", "space_group": "Pmmn", "share_of_atoms": 0.533, "formation_energy_eV_per_atom": -0.054, "structure_is_by_analogy": true}, {"formula": "AgIn2", "space_group": "Fm-3m", "share_of_atoms": 0.3, "formation_energy_eV_per_atom": -0.066, "structure_is_by_analogy": true}, {"formula": "Sn", "share_of_atoms": 0.167}], "energy_above_that_mixture_meV_per_atom": 69}, "structure": {"cell": {"a": 10.792, "b": 8.643, "c": 5.646}, "sites": [["Ag", "4a", 0, 0, 0], ["Ag", "8e", 0.3303, 0, 0], ["In", "8g", 0.1658, 0.2121, 0.25], ["Sn", "4c", 0, 0.7083, 0.25]], "relaxed_in": "r²SCAN", "before_relaxation": {"source": "a calculated one from the Alexandria database", "space_group": "Cmcm", "cell": {"a": 10.186, "b": 9.012, "c": 5.838}, "sites": [["Ag", "4a", 0, 0, 0], ["Ag", "8e", 0.3247, 0, 0], ["In", "8g", 0.1632, 0.2218, 0.25], ["Sn", "4c", 0, 0.714, 0.25]]}}, "notes_on_the_results": {"notes": ["The AgIn₂ in the mixture lies 19 meV per atom below a measured form, which is in space group I4/mcm (COD 1509415).", "No lower state came from starting with parallel spins."]}, "run_times": {"relaxation_and_ground_state": ["The learned potential PET-MAD, first guess at the structure, which DFT may not use (12 atoms): 12 s on 4 vCPUs (AMD EPYC).", "r²SCAN single point, 4 runs (12 atoms): from 17 s (36 k-points, spin-polarised) to 39 s (128 k-points, spin-polarised, light settings) on 4 vCPUs (Intel Xeon), summing to 1.7 min.", "r²SCAN single point (12 atoms, 360 k-points): 7 s on 16 vCPUs (AMD EPYC).", "r²SCAN relaxation, 2 runs (12 atoms): 8 s (180 k-points, 5 steps) and 23 s (360 k-points, 4 steps) on 16 vCPUs.", "r²SCAN single point with band energies (12 atoms, 180 k-points, bands at 144 k-points): 11 s on 16 vCPUs (AMD EPYC).", "r²SCAN single point with density of states (12 atoms, 105 k-points, 840-point k-mesh for the density of states): 11 s on 16 vCPUs (AMD EPYC).", "r²SCAN+SOC single point with density of states (12 atoms, 105 k-points, 840-point k-mesh for the density of states): 32 s on 16 vCPUs (AMD EPYC).", "Together these used 32 vCPU-minutes."]}}